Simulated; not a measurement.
{"film": "amorphous In–Ga–Zn oxide (In:Ga:Zn = 3:2:1)", "defect": "one N in place of an O", "series": "N atoms in place of O in amorphous In–Ga–Zn oxide (In:Ga:Zn = 3:2:1), from site to site", "method": "Plane-wave PAW DFT in our DFT code, at the one k-point (¼, ¼, ¼) and at the film's own fixed lattice. r²SCAN found the structures, with the middle of a smooth cutoff at 330 eV in the searches and then at 540 eV. HSE06, DD-PBE0 and HISS are single points at those structures, at 510 eV. DD-PBE0 has 1/ε∞ = 0.267 of exact exchange, by the film's calculated ε∞, and HISS is a double range-separated hybrid. An even number of electrons was relaxed without spin, and then tested for a lower magnetic state in r²SCAN, but not in the hybrids. \"HSE06, relaxed\" is no single point, but has each structure converged again in HSE06. At each charge DFT relaxed starting structures about the site. Where a first round of those gave a form of the wanted sort, with an even number of electrons, a learned potential proposed more. The lowest form of that sort was taken, which needn't be the lowest in the cell. Where hops were searched, it then settled, step by step, into any lower minimum that it reaches with its charge kept, either over less than 0.2 eV or, if that minimum is no hop away, by a way no higher than its lowest hop. The film wasn't annealed about it. At −1 it's the ion N³⁻ at the chosen O's site, or within 2.5 Å of it. At 0 that N has one hole, and at +1 it's bonded to a neighbouring O, wherever the two then lie. A lone N with two holes, or one that is bonded to several O, wasn't searched. A single hole counts as trapped if two atoms have at least 0.45 of its spin in r²SCAN, by Hirshfeld's moments. r²SCAN tends to spread a hole, and to distort the film too little about it. It may find none where a hybrid would, and the hybrids' single points may bind one too weakly. That, or a missed form, would make the correlation energy U too low. A formation energy has the Fermi level at the same method's conduction edge, counts N from ½N₂ and O from ½O₂ at rest, and has Kumagai and Oba's correction for a charge's images. A level (q/q′) is the Fermi level at which those charges' lowest forms tie. Unless they say otherwise, levels are counted from the same method's conduction edge in the perfect cell, with its atoms at rest, so a positive one is in the band. The valence edge is that cell's highest filled level, and a level under it means that the holes would rather be in the band. Two charges' forms may lie at different places, and what is calculated from both then includes the energy of that move. The edges are from a 2×2×2 mesh through Γ. Electrons that spread over more than a quarter of the atoms are the band's, and give no value. Atoms' charges and spins, lengths and harmonic wavenumbers are r²SCAN's, the last with all but the defect's own atoms held. A free energy adds the ideal gases, those atoms' modes and an O₂'s spin states, less the chosen O's three modes for each O of the film that those atoms include or replace, and no other change in the film's vibrations or edges. To see whether the glass itself had relaxed, each of r²SCAN's forms was undone and relaxed, which can miss a gain. A form one hop away wasn't, and may include one. It's the end of a hop that was recorded, and others may end lower. In, Ga and Zn count as bonded to O, F or N within 2.65, 2.35 and 2.5 Å, and to Cl within 0.35 more. Two anions are bonded within 2.1 Å, or 2.3 with Cl. A metal's count of O leaves out an added O₂. Its bond to O is broken or made if it passes that length by 0.15 Å on both sides. Coordinates are in Å from the middle of the defect's anions, or from the O that has most of a lone hole, as are a form's distances to the chosen site and to other forms. The film's change leaves out any atom that is added or taken out, with its bonds.", "film's_making": "The film is modelled by 8 cubic, periodic and stoichiometric cells of 174 atoms, with no surface and no hydrogen of their own. A learned potential cooled each from a melt, at 10 K/ps from 1,900 to 700 K, at no pressure. r²SCAN relaxed the cells to zero pressure, though a cube keeps a shear stress of about 1 GPa, and aged them: it put a vacancy (neutral, and +2) or a proton at each O, or a hydride beside each metal atom, relaxed, undid that and relaxed again, and kept any form that was over 0.04 eV lower with no O–O or metal–metal bond. A wider search can still find lower ones. A sputtered or ALD film isn't made so, and its structure may differ.", "known_errors": "At 30 sites of ten such defects in three compositions, r²SCAN's search was repeated with up to twice the starts and other random shakes. Of their 55 forms, 51 kept their energy within 0.05 eV. The other four differed by 0.3 to 0.5 eV (20 to 35% of r²SCAN's mean gap), two each way, so a search can miss a lower form. In cells four times as large, relaxed again in r²SCAN at the lower cutoff and with no new search, 55 formation energies moved by 0.13 eV, and 39 levels by 0.12 (root mean squares; both about 9% of that gap). Those of charged added O, of two holes and of two trapped electrons moved by up to 0.5. At the same structures, 16 r²SCAN levels differed in VASP by 0.04 eV, and 47 formation energies by 0.08 (root mean squares; 3 and 6% of that gap). From each method's conduction edge, 27 two-electron levels of added O, and of N, F or Cl in an O's place, lay on average 0.60 eV higher in r²SCAN than in the RPA with G₀W₀'s edge, and 0.42 higher in HSE06 (20 and 14% of G₀W₀'s gap). DD-PBE0's and HISS's differed from the RPA's by 2 and 4% of it (root mean squares).", "lab_check": "No energy or level of this defect in an amorphous film was compared with a measurement, so those and their trends with composition are unchecked. In crystals, the enthalpies of making Zn₃N₂, GaN and InN from their metals' oxides and N₂, with O₂ given off, were compared with measured ones, at 298 K and with r²SCAN's harmonic modes. HSE06's were 8% too low (0.39 eV for each N; a root mean square), which misses our bar of 0.2 eV, DD-PBE0's 8%, r²SCAN's 6% and HISS's 3%. HSE06's changes between metals were off by 22% of the measured changes, within our bar of 50%. In crystalline ZnO, the (0/−1) level's depth under the conduction edge was compared with a measured optical threshold. HSE06's was 45% too shallow (0.95 eV), which misses our bar of 0.3 eV, r²SCAN's 72%, DD-PBE0's 30% and HISS's 27%, though a threshold can overstate a level's depth. There HSE06 puts most of the neutral form's hole on N, as is observed. The level's change between oxides is unchecked. HSE06's gap of amorphous InGaZnO₄ is 21% under measured ones, and DD-PBE0's and HISS's are 8 to 9% over.", "cell": {"atoms": "In36 Ga24 Zn12 O102", "side_Å": 13.07, "film's_density_g/cm³": 6.15}, "site": "cell 7, site 80 (In2Ga2), an O that was chosen at random, apart from its cell's others", "that_O_in_the_perfect_film": {"its_metals_(and_how_many_O_each_has)": "Ga at 1.88 Å (4 O), Ga at 1.89 Å (4 O), In at 2.25 Å (6 O), In at 2.29 Å (6 O)", "Bader_charge_e": -1.33, "electron's_potential_energy_over_the_mean_at_O_eV": -0.44, "atoms_within_3.5_Å_of_it_xyz": "O 0.00 0.00 0.00; Ga 0.39 1.65 0.81; Ga 1.09 -1.19 0.98; In -2.22 -0.33 -0.12; In 0.61 -0.90 -2.02; O 1.29 -2.33 -0.53; O -0.10 -1.75 2.19; O 1.72 2.29 -0.36; O -1.62 -0.91 -2.21; O -0.82 2.77 -0.04; O 0.06 0.99 -2.74; O 0.70 1.24 2.56; O 2.85 -0.69 1.04; O -2.48 0.26 1.87; O -2.15 -2.44 -0.06; O 2.73 -0.26 -1.78"}, "cell's_gap_eV": {"r²SCAN": 1.29, "HSE06": 2.39, "DD-PBE0": 3.25, "HISS": 3.32, "HSE06, relaxed": 2.43}, "calculated_static_permittivity_in_the_correction": 14.0, "charges": [{"charge": "+1", "starting_structures": "33, of which 1 shared their charge with a band, or had no bond to hold it", "it_is": "N bonded to an O", "bonds": ["O–N at 1.490 Å"], "its_anions": [{"atom": "O", "its_metals_(and_how_many_O_each_has)": "In at 2.10 Å (6 O), In at 2.25 Å (6 O)", "Bader_charge_e": -0.87}, {"atom": "N", "its_metals_(and_how_many_O_each_has)": "Ga at 1.94 Å (3 O), Ga at 1.97 Å (3 O), In at 2.20 Å (5 O)", "Bader_charge_e": -0.93}], "from_the_chosen_site_Å": 0.99, "film's_change": {"furthest_move": "O by 1.28 Å", "move_over_0.5_Å": "2 O and 1 Ga", "bonds_broken": "1 Ga–O", "bonds_made": "1 In–O"}, "atoms_within_3.5_Å_xyz": "O 0.18 0.22 -0.69; N -0.18 -0.22 0.69; Ga 0.41 1.28 1.75; In 0.81 -1.56 -1.60; Ga 0.93 -1.58 1.57; In -2.29 -0.85 0.70; In 0.42 2.44 -0.94; O 1.83 1.87 0.65; O -1.49 -1.55 -1.63; O -0.67 2.58 0.93; O 1.20 -2.80 0.14; O 2.83 -0.82 -1.00; Ga 3.07 0.81 -0.16; O 2.73 -1.18 1.80", "its_own_atoms'_wavenumbers_cm⁻¹": [838, 655, 592, 531, 337, 289], "formation_energy_eV": {"r²SCAN": 5.37, "HSE06": 5.52, "DD-PBE0": 5.94, "HISS": 6.29, "HSE06, relaxed": 5.54}, "of_which_the_images'_correction_in_r²SCAN_eV": 0.08, "to_add_for_a_free_energy_eV": {"against": "1 bar of N₂ and 0.2 bar of O₂"}}, {"charge": "0", "starting_structures": "8, of which 1 shared their charge with a band, or had no bond to hold it", "its_anions": [{"atom": "N", "its_metals_(and_how_many_O_each_has)": "Ga at 1.91 Å (3 O), Ga at 1.94 Å (3 O), In at 2.22 Å (5 O), In at 2.36 Å (5 O)", "Bader_charge_e": -1.26, "spin": 0.64}], "atoms_with_at_least_0.1_of_the_hole's_spin": [{"atom": "N", "its_metals_(and_how_many_O_each_has)": "Ga at 1.91 Å (3 O), Ga at 1.94 Å (3 O), In at 2.22 Å (5 O), In at 2.36 Å (5 O)", "Bader_charge_e": -1.26, "spin": 0.64, "is_the_defect's_own_atom": true}], "from_the_chosen_site_Å": 0.1, "film's_change": {"furthest_move": "O by 0.14 Å"}, "atoms_within_3.5_Å_xyz": "N 0.00 0.00 0.00; Ga 0.44 1.67 0.81; Ga 1.23 -1.19 0.90; In -2.18 -0.36 -0.17; In 0.66 -0.99 -2.04; O 0.03 -1.72 2.13; O 1.42 -2.38 -0.57; O 0.11 0.95 -2.68; O 1.80 2.25 -0.38; O -1.56 -0.98 -2.31; O -0.69 2.88 -0.04; O 0.79 1.28 2.57; O -2.43 0.26 1.84; O -2.08 -2.47 -0.11; O 3.00 -0.74 1.00; O 2.80 -0.30 -1.80", "formation_energy_eV": {"r²SCAN": 4.76, "HSE06": 4.89, "DD-PBE0": 4.91, "HISS": 5.04, "HSE06, relaxed": 4.88}}, {"charge": "−1", "starting_structures": "25", "it_is": "a nitride ion", "its_anions": [{"atom": "N", "its_metals_(and_how_many_O_each_has)": "Ga at 1.86 Å (3 O), Ga at 1.87 Å (3 O), In at 2.12 Å (4 O), In at 2.18 Å (5 O)", "Bader_charge_e": -1.63}], "from_the_chosen_site_Å": 0.07, "film's_change": {"furthest_move": "O by 0.35 Å", "bonds_made": "1 In–O"}, "atoms_within_3.5_Å_xyz": "N 0.00 0.00 0.00; Ga 0.41 1.62 0.83; Ga 1.02 -1.21 0.99; In -2.10 -0.29 -0.02; In 0.55 -0.86 -1.92; O 1.29 -2.42 -0.47; O -0.07 -1.80 2.30; O 1.74 2.34 -0.31; O 0.00 1.01 -2.77; O -1.73 -0.92 -2.22; O -0.78 2.87 0.06; O 0.67 1.29 2.63; O 2.82 -0.78 1.12; O -2.50 0.28 1.99; O 2.72 -0.28 -1.73; O -2.29 -2.39 0.00; In 0.35 2.91 -1.88", "its_own_atoms'_wavenumbers_cm⁻¹": [719, 674, 522], "highest_filled_Kohn–Sham_level,_where_it's_over_the_valence_edge_and_lies_at_the_defect,_from_the_conduction_edge_eV": {"r²SCAN": -0.82, "HSE06": -1.76, "DD-PBE0": -2.6, "HISS": -2.61, "HSE06, relaxed": -1.84}, "formation_energy_eV": {"r²SCAN": 4.14, "HSE06": 3.88, "DD-PBE0": 3.53, "HISS": 3.63, "HSE06, relaxed": 3.84}, "of_which_the_images'_correction_in_r²SCAN_eV": 0.1, "to_add_for_a_free_energy_eV": {"against": "1 bar of N₂ and 0.2 bar of O₂", "100 °C": -0.04}}], "between_the_charges'_forms_in_r²SCAN_Å": {"+1 and 0": 1.0, "+1 and −1": 0.9, "0 and −1": 0.2}, "levels_from_the_conduction_edge_eV": {"(+1/−1)": {"r²SCAN": -0.62, "HSE06": -0.82, "DD-PBE0": -1.21, "HISS": -1.33, "HSE06, relaxed": -0.85}, "(+1/0)": {"r²SCAN": -0.61, "HSE06": -0.63, "DD-PBE0": -1.03, "HISS": -1.25, "HSE06, relaxed": -0.66}, "(0/−1)": {"r²SCAN": -0.62, "HSE06": -1.01, "DD-PBE0": -1.38, "HISS": -1.41, "HSE06, relaxed": -1.04}}, "those_levels_over_the_valence_edge_eV": {"(+1/−1)": {"r²SCAN": 0.68, "HSE06": 1.57, "DD-PBE0": 2.04, "HISS": 1.99, "HSE06, relaxed": 1.58}, "(+1/0)": {"r²SCAN": 0.69, "HSE06": 1.75, "DD-PBE0": 2.21, "HISS": 2.07, "HSE06, relaxed": 1.77}, "(0/−1)": {"r²SCAN": 0.67, "HSE06": 1.38, "DD-PBE0": 1.86, "HISS": 1.91, "HSE06, relaxed": 1.39}}, "correlation_energy_U,_the_second_electron's_level_less_the_first's_eV": {"r²SCAN": -0.01, "HSE06": -0.37, "DD-PBE0": -0.35, "HISS": -0.16, "HSE06, relaxed": -0.39}, "stablest_of_these_charges_at_the_conduction_edge,_before_any_hop": {"r²SCAN": "−1", "HSE06": "−1", "DD-PBE0": "−1", "HISS": "−1", "HSE06, relaxed": "−1"}, "those_methods_agree_on_it": true, "formation_energy_of_this_site's_bare_vacancy,_before_any_settling_elsewhere,_by_charge_eV": {"+2": {"r²SCAN": 4.0, "HSE06": 4.21, "DD-PBE0": 5.0, "HISS": 5.49, "HSE06, relaxed": 4.24}, "0": {"r²SCAN": 3.92, "HSE06": 3.8, "DD-PBE0": 3.85, "HISS": 4.29, "HSE06, relaxed": 3.77}}, "energy_of_filling_it_from_½N₂,_with_electrons_at_the_conduction_edge_eV": {"from charge 0 to −1": {"r²SCAN": 0.21, "HSE06": 0.08, "DD-PBE0": -0.33, "HISS": -0.66, "HSE06, relaxed": 0.07}, "from charge +2 to −1": {"r²SCAN": 0.14, "HSE06": -0.33, "DD-PBE0": -1.48, "HISS": -1.87, "HSE06, relaxed": -0.4}}, "note_on_the_runs": "A run of rough relaxations has up to four, with the time of all and the steps of the longest.", "run_times": ["rough r²SCAN relaxations of a search, in our DFT code, 27 runs (174 atoms): 100 to 1,323 s each on 4 vCPUs (AMD EPYC, Intel Xeon).", "relaxations with a learned potential, and not DFT, 2 runs (174 atoms): 6 to 10 s each on one shared H100.", "r²SCAN relaxation and single point, in our DFT code, 3 runs (174 atoms): 265 to 565 s each on 8 vCPUs (AMD EPYC, Intel Xeon).", "single points in HSE06, DD-PBE0, HISS, with the search for lower states, in our DFT code, 3 runs (174 atoms): 43 to 109 s each on one H100.", "HSE06 relaxation and single point, in our DFT code, 3 runs (174 atoms): 24 to 44 s each on one H100.", "r²SCAN force constants by finite differences, in our DFT code, 3 runs (174 atoms): 230 to 444 s each on 8 vCPUs (AMD EPYC).", "the molecule N₂ in each method, with its modes, in our DFT code (2 atoms): 489 s on 8 vCPUs (Intel Xeon).", "the molecule O₂ in each method, in our DFT code (2 atoms): 291 s on 8 vCPUs (AMD EPYC).", "rough r²SCAN relaxations of a search, in our DFT code (174 atoms): 15 s on one H200.", "r²SCAN relaxation and single point, in our DFT code (174 atoms): 17 s on one H200.", "single points in HSE06, DD-PBE0, HISS, with the search for lower states, in our DFT code (174 atoms): 40 s on one H200.", "HSE06 relaxation and single point, in our DFT code (174 atoms): 29 s on one H200.", "single points in r²SCAN, HSE06, DD-PBE0, HISS, with the search for lower states, in our DFT code (174 atoms): 172 s on one H200.", "single points in HSE06, with the search for lower states, in our DFT code (174 atoms): 41 s on one H200."]}